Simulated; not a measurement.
{"formula": "Ba(OH)Br", "space_group": "Pnma", "property": "point defect", "of": {"defect": "La on Ba's site"}, "method": {"name": "r²SCAN supercell at one k-point, searched from several starting structures in PBEsol, corrected for its size, and set against HSE06's band edges", "program": "VASP 6.6.1, with our DFT code for the band edges and the permittivity, and pydefect 0.10.1 for the correction"}, "notes": ["Charges from +1 to −3 were calculated, in a supercell of 64 atoms whose images lie 11.6 Å apart. There, at one mean-value k-point, away from Γ, VASP relaxed 20 defect structures with PBEsol, and then, with r²SCAN, the best at each charge that the defect held. A relaxation stops, often at its first step in the second functional, once it is predicted to gain under 4 meV more in the first or 8 meV in the second, and that gain is counted. One that runs out of steps may have up to 50 meV left. The size correction (after Kumagai and Oba) uses a static permittivity of 7.3 to 12.3 by axis.", "Only the nearest neighbours are listed, so longer bonds may be left out.", "The remaining notes are on the crystal's structure and ground state.", "The gap in r²SCAN is typically 20 to 30% too narrow, by our tests."], "caution": "Some of these results are doubtful; see the notes after them.", "structure": {"cell": {"a": 7.606, "b": 4.391, "c": 10.523}, "sites": [["Ba", "4c", 0.1966, 0.25, 0.0919], ["O", "4c", 0.3612, 0.25, 0.4624], ["H", "4c", 0.2645, 0.25, 0.4032], ["Br", "4c", 0.4654, 0.25, 0.8227]], "relaxed_in": "r²SCAN", "starting_structure": "a calculated one from the Materials Project"}, "values": {"stable_charges": null, "transition_levels": null, "formation_energy_with_fermi_level_at_valence_band_top_eV": null, "formation_energy_with_fermi_level_in_mid_gap_eV": null}, "ground_state": {"method": "r²SCAN", "program": "our DFT code", "energy_above_hull_meV_per_atom": 0, "magnetic_order": "none"}, "notes_on_the_results": {"notes": ["The band edges are HSE06's, by our DFT code, 5.7 eV apart. Aligned by the mean electrostatic potential, HSE06's valence-band top lies 0.63 eV below r²SCAN's, and its conduction-band bottom 0.12 eV above r²SCAN's, whose gap is 5.00 eV with the supercell's settings. Unless it is said below, a deep level stays put while those edges move, so its depth changes by that edge's shift.", "The defect's levels aren't settled, since at a charge of −1 and −3 the whole cell rearranged. Started from the same rearrangement, the perfect supercell gains nothing that matters in PBEsol, so the rearrangement is the defect's own, and reaches too far for this cell.", "The study goes on without counting those runs of the defect, so none of the numbers below is settled. That leaves no calculated state at a charge of −3, though one there may be stable. It may lie far lower, so any formation energy below may be far too high, and any charge beyond those that were calculated is a guess. As the Fermi level rises through the gap, the defect's charge goes from +1 to 0. (+1/0) lies 3.94 eV above the valence-band top and 1.81 eV below the conduction-band bottom: its electron traps itself on a single La (one with 5 Br and 3 O neighbours). That comes from the closed shell's own orbital, counted from the band edge, which avoids the self-interaction that spreads such a carrier. This level moves with that edge, so HSE06's shift is no part of its depth. A missing state could only deepen the donor level.", "At a charge of +1, it has 3 O at 2.35 Å, 2 H at 2.79 Å and 5 Br at 3.30 to 3.36 Å, where Ba had 3 O at 2.62 Å, 2 H at 2.98 Å and 5 Br at 3.50 Å. At a charge of 0 the defect has the trapped electron. 100% of its orbital is on one La. The La's 3 bonds to O, of 2.35 Å, lengthen by between 0.16 and 0.19 Å, and its 5 bonds to Br, of 3.30 to 3.36 Å, lengthen by between 0.19 and 0.23 Å.", "Formation energy, not settled: 0.50 eV with the Fermi level in mid-gap (−2.37 eV at the valence-band top and 1.56 eV at the conduction-band bottom), under the conditions of growth that favour the defect most, with chemical potentials, counted from the elements at 0 K, of −5.90 eV for La and −4.16 eV for Ba, in equilibrium with H₂ gas at 1000 K and 1 bar, solid BaBr₂ from the Materials Project and solid LaO(OH) from the Materials Project. Where the energy is below zero, the defect would form until it had moved the Fermi level.", "At a charge of 0 the defect can capture a hole from the valence-band top, which frees 3.94 eV. Its luminescence isn't settled, since its levels aren't, so these numbers are only for information. The atoms then move, by 4.9 amu^½ Å in mass-weighted distance, and give 1.21 eV to phonons, so the emission peaks at 2.73 eV. Of that relaxation, 0.38 eV is the correction for the cell's size, mostly for the ions' polarisation beyond it. The motion and its forces are only those within the cell. By the forces that set off that motion, the phonons' mean energy is 40 meV, and so the Huang–Rhys factor is 31. That makes the band 0.51 eV wide at half its height in the cold, and 0.64 eV at 300 K. The two states' parabolas cross 1.5 eV up, which is the classical barrier to capture without light. Any error in HSE06's gap passes into these energies.", "At a charge of −1 and −3 at least one starting structure didn't settle, or rearranged the whole cell, and is left out. Where La has a partly filled d or f shell, its levels are less sure, since r²SCAN misplaces such a shell.", "These further numbers aren't settled. Another state at a charge of −1 isn't counted, since the whole cell rearranged. If it is counted, then by r²SCAN's own states, at +1, 0 and −1, without the trapped one, (+1/−1) lies 1.30 eV below the conduction-band bottom."], "on_the_method": {"known_error": "Twenty donors' levels were 0.15 eV from measured ones on average, but the seven deeper than 0.1 eV were 0.4 off and the worst 1.4; formation energies were 0.5 eV off for Schottky and Frenkel pairs, nearly all in halides, and a like calculation of neutral oxygen vacancies was 0.8 eV off."}}, "run_times": {"this_property": ["Our DFT code, r²SCAN single point (16 atoms, 36 k-points): 8 s on 4 vCPUs (AMD EPYC).", "Our DFT code, HSE06 single point (16 atoms, 20 k-points): 41 s on 16 vCPUs (AMD EPYC).", "Our DFT code, r²SCAN single point with band energies (16 atoms, 72 k-points, bands at 4 k-points): 14 s on 4 vCPUs (AMD EPYC).", "Our DFT code, r²SCAN DFPT Γ-point phonons, permittivity and Born charges with their ground state (16 atoms, 36 k-points, further k-points of its own for the field's response): 35 s on 16 vCPUs (AMD EPYC).", "pydefect, finite-size charge corrections, 27 runs: 2 to 3 s each on 4 vCPUs, summing to 55 s.", "Its runs, timed or not, include those on the perfect crystal, and any on an element, but not those behind its hull of competing phases."]}}